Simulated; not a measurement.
{"formula": "Sr2CaPd9", "space_group": "R-3m", "property": "plasma frequency and Fermi velocity", "method": {"name": "r²SCAN", "program": "The DFT code and BoltzTraP2 26.3.1", "known_error": "In our tests on 28 metals, its plasma frequencies missed the measured ones by 13% in the median and were mostly too high, most of all in the magnets Fe and FeSn, at 1.7 and 2.6 times the measured."}, "notes": ["BoltzTraP2 interpolated the bands from 1794 irreducible k-points. The sums over the Fermi surface are at 300 K, without spin–orbit coupling. The plasma frequency is Drude's, unscreened. All electrons are taken to have one mean free path λ, which isn't calculated. Correlations that make electrons heavier are left out."], "structure": {"cell": {"a": 5.41, "c": 27.008}, "sites": [["Sr", "6c", 0, 0, 0.1392], ["Ca", "3a", 0, 0, 0], ["Pd", "3b", 0, 0, 0.5], ["Pd", "6c", 0, 0, 0.3327], ["Pd", "18h", 0.1662, 0.8338, 0.2508]], "relaxed_in": "r²SCAN", "starting_structure": "a calculated one from the Alexandria database"}, "values": {"plasma_frequency_eV": 2.87, "rms_fermi_velocity_1e5_m_per_s": 2.57, "resistivity_times_mean_free_path_1e-16_ohm_m2": 19.3, "lowest_plasma_frequency_eV": 2.25, "highest_plasma_frequency_eV": 3.13, "resistivity_times_mean_free_path_along_best_axis_1e-16_ohm_m2": 16.3, "resistivity_times_mean_free_path_along_worst_axis_1e-16_ohm_m2": 30.4}, "ground_state": {"method": "r²SCAN", "program": "dft", "energy_above_hull_meV_per_atom": 28, "magnetic_order": "none"}, "notes_on_the_results": {"notes": ["The plasma frequency is 3.13 eV in the ab plane and 2.25 along c, with a root mean square of 2.87. On their own k-mesh, these sums have 0.90 states per eV and atom at the Fermi level.", "The resistivity times λ is 16.3 × 10⁻¹⁶ Ω m² in the ab plane and 30.4 along c, with a harmonic mean of 19.3."]}, "run_times": {"this_property": ["r²SCAN single point with band energies, 11 runs (12 atoms, 242 k-points): from 9 s (bands at 48 k-points) to 50 s (bands at 663 k-points) on 16 vCPUs (AMD EPYC), summing to 5.8 min.", "BoltzTraP2, band interpolation and Boltzmann transport, 5 runs (12 atoms, 7 bands): from 4 s (48 irreducible k-points) to 23 s (1,794 irreducible k-points) on 4 vCPUs (AMD EPYC), summing to 43 s.", "Together these used 96 vCPU-minutes."]}}